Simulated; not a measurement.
{"formula": "Sc5Mn", "space_group": "C2/m", "property": "plasma frequency and Fermi velocity", "method": {"name": "r²SCAN", "program": "The DFT code and BoltzTraP2 26.3.1", "known_error": "In our tests on 28 metals, its plasma frequencies missed the measured ones by 13% in the median and were mostly too high, most of all in the magnets Fe and FeSn, at 1.7 and 2.6 times the measured."}, "notes": ["BoltzTraP2 interpolated the bands from 637 irreducible k-points. The sums over the Fermi surface are at 300 K, without spin–orbit coupling. The plasma frequency is Drude's, unscreened. All electrons are taken to have one mean free path λ, which isn't calculated. Correlations that make electrons heavier are left out.", "These are the figures of the magnetic order that is given, and can change much with that order.", "The remaining notes are on the crystal's structure and ground state.", "r²SCAN can give a metal moments that are too large, or that the real one lacks, and can choose the wrong order."], "values": {"plasma_frequency_eV": 2.04, "rms_fermi_velocity_1e5_m_per_s": 2.2, "resistivity_times_mean_free_path_1e-16_ohm_m2": 28.4, "lowest_plasma_frequency_eV": 1.01, "highest_plasma_frequency_eV": 3.0, "resistivity_times_mean_free_path_along_best_axis_1e-16_ohm_m2": 13.7, "resistivity_times_mean_free_path_along_worst_axis_1e-16_ohm_m2": 94.3}, "structure": {"cell": {"a": 11.254, "b": 3.49, "c": 7.518, "beta": 110.18}, "sites": [["Sc", "2a", 0, 0, 0], ["Sc", "4i", 0.3327, 0, 0.1905], ["Sc", "4i", 0.3543, 0, 0.6459], ["Mn", "2c", 0, 0, 0.5]], "relaxed_in": "r²SCAN", "starting_structure": "a calculated one from the Alexandria database"}, "ground_state": {"method": "r²SCAN", "program": "dft", "energy_above_hull_meV_per_atom": 58, "magnetic_order": "antiferromagnetic"}, "notes_on_the_results": {"notes": ["The plasma frequency is 3.00 eV along b, 1.58 at 10° from [10−1] and 1.01 at 14° from [101], with a root mean square of 2.04. On their own k-mesh, these sums have 0.76 states per eV and atom at the Fermi level.", "The resistivity times λ is 13.7 × 10⁻¹⁶ Ω m² along b, 45.6 at 9° from [10−1] and 94.3 at 14° from [101], with a harmonic mean of 28.4."]}, "run_times": {"this_property": ["r²SCAN single point with band energies, 5 runs (12 atoms, 400 k-points, spin-polarised): from 45 s (bands at 88 k-points) to 1.7 min (bands at 216 k-points) on 16 vCPUs, summing to 6.0 min.", "BoltzTraP2, band interpolation and Boltzmann transport, 3 runs (12 atoms, 24 bands): from 5 s (88 irreducible k-points) to 8 s (637 irreducible k-points) on 4 vCPUs (Intel Xeon), summing to 18 s.", "Together these used 98 vCPU-minutes."]}}